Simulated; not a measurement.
{"formula": "BaYSe2F", "space_group": "P4/mmm", "property": "band gap", "method": {"name": "HSE06, without phonons or spin–orbit coupling, but for the values that name the coupling", "program": "dft", "known_error": "In our tests on 150 semiconductors to which it gave 1 to 4 eV, HSE06 missed the measured gap by 0.3 eV on average, and was up to about 1 eV too narrow in ionic ones."}, "values": {"band_gap_eV": 2.37, "gap_type": "indirect", "valence_top_at": "A", "conduction_bottom_at": "Γ", "least_direct_gap_eV": 2.66, "least_direct_gap_at": "Γ", "band_gap_with_spin_orbit_eV": 2.36}, "structure": {"cell": {"a": 5.564, "c": 4.335}, "sites": [["Ba", "1a", 0, 0, 0], ["Y", "1d", 0.5, 0.5, 0.5], ["Se", "2e", 0, 0.5, 0.5], ["F", "1c", 0.5, 0.5, 0]], "relaxed_in": "r²SCAN+rVV10", "starting_structure": "a calculated one from the Alexandria database"}, "ground_state": {"method": "r²SCAN+rVV10", "program": "dft", "energy_above_hull_meV_per_atom": 53, "band_gap_eV": 1.94, "magnetic_order": "none"}, "notes_on_the_results": {"notes": ["The gap with spin–orbit coupling is HSE06's, less the 0.01 eV that the coupling takes from the gap in r²SCAN on this structure."]}, "run_times": {"this_property": ["HSE06 single point (5 atoms, 64 k-points): 9 s on 16 vCPUs (AMD EPYC).", "r²SCAN single point, 2 runs (5 atoms): 5 s (72 k-points) and 9 s (300 k-points) on 4 vCPUs (AMD EPYC).", "r²SCAN single point with band energies, 2 runs (5 atoms, 72 k-points): 7 s (bands at 6 k-points) and 8 s (bands at 55 k-points) on 4 vCPUs (AMD EPYC).", "r²SCAN+SOC single point with band energies (5 atoms, 72 k-points, with a search for the band edges over many further k-points): 6 s on 16 vCPUs (AMD EPYC).", "Together these used 5.9 vCPU-minutes.", "Of these, the runs added for a study of the band edges with spin–orbit coupling (methods run: r²SCAN, r²SCAN+SOC) used 3.5 vCPU-minutes.", "A calculation may also rest on runs that weren't added for it."]}}